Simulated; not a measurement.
{"formula": "In3Ga12Al", "space_group": "P4/mmm", "property": "Bader charges", "method": {"name": "r²SCAN, with Bader's analysis of the density", "program": "our DFT code", "known_error": "In our tests on over 100 crystals, our DFT code's and VASP's mean charges of an element differed by 0.01 e in the median, and by about 0.3 e at most, in perchlorates, where our DFT code's match a calculation with all the electrons."}, "notes": ["Sites are numbered by element in the order of the structure's list, and are given only where an element's atoms differ by 0.05 e or more.", "A Bader charge is not an oxidation state: in a salt it's usually smaller, and in an alloy it also counts how the atoms share the space.", "Our own script averages the atoms' charges, and gives any maximum of the density on a bond between two like atoms of a non-metal or metalloid to those atoms.", "Electrons between the atoms, as in an electride, count as an atom's unless the density has a maximum there."], "caution": "The crystal's structure or ground state is in some doubt; see the notes after the results.", "values": {"mean_charges_e": {"In": 0.21, "Ga": -0.11, "Al": 0.72}, "charges_of_unlike_sites_e": {"In1": 0.15, "In2": 0.24, "Ga1": -0.11, "Ga2": -0.39, "Ga3": -0.09, "Ga4": -0.05, "Ga5": -0.11}, "mean_basin_volumes_Å3": {"In": 22.9, "Ga": 19.4, "Al": 13.6}}, "structure": {"cell": {"a": 3.972, "c": 19.984}, "sites": [["In", "1a", 0, 0, 0], ["In", "2g", 0, 0, 0.2392], ["Ga", "1c", 0.5, 0.5, 0], ["Ga", "1d", 0.5, 0.5, 0.5], ["Ga", "2h", 0.5, 0.5, 0.2926], ["Ga", "4i", 0, 0.5, 0.1217], ["Ga", "4i", 0, 0.5, 0.3933], ["Al", "1b", 0, 0, 0.5]], "relaxed_in": "r²SCAN", "starting_structure": "a calculated one from the Alexandria database"}, "ground_state": {"method": "r²SCAN", "program": "our DFT code", "energy_above_hull_meV_per_atom": 122, "magnetic_order": "none"}, "notes_on_the_results": {"notes": ["The remaining notes are on the crystal's structure and ground state.", "The crystal's relaxation moved far from the starting structure."]}, "run_times": {"this_property": ["Our DFT code, r²SCAN single point with Bader charges (16 atoms, 324 k-points): 70 s on 4 vCPUs (Intel Xeon)."]}}